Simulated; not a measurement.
{"formula": "TlH2Br3", "space_group": "C2/c", "property": "band gap", "method": {"name": "HSE06, without phonons or spin–orbit coupling, but for the values that name the coupling", "program": "dft", "known_error": "In our tests on ten halides of Tl or Pb, HSE06 without spin–orbit coupling missed the measured gap by 0.3 eV on average, either way."}, "notes": ["The change that spin–orbit coupling makes to the gap is from HSE06 made self-consistent with it.", "In our tests on five halides of Tl or Pb, HSE06's gap with the coupling was 0.4 to 1.0 eV narrower than the measured one.", "Coordinates of k are in the reciprocal axes of the conventional cell."], "caution": "The crystal's structure or ground state is in some doubt; see the notes after the results.", "values": {"band_gap_eV": 4.69, "gap_type": "indirect", "valence_top_at": "Γ", "conduction_bottom_at": "zone-boundary point k = (1, 0, 0)", "least_direct_gap_eV": 4.78, "least_direct_gap_at": "zone-boundary point k = (1, 0, 0)", "band_gap_with_spin_orbit_eV": 4.3, "least_direct_gap_with_spin_orbit_eV": 4.45}, "structure": {"cell": {"a": 11.077, "b": 8.351, "c": 7.578, "beta": 123.63}, "sites": [["Tl", "4e", 0, 0.1667, 0.25], ["H", "8f", 0.1296, 0.3901, 0.7732], ["Br", "4e", 0, 0.7805, 0.25], ["Br", "8f", 0.2156, 0.4751, 0.2543]], "relaxed_in": "r²SCAN+rVV10", "starting_structure": "a calculated one from the Alexandria database"}, "ground_state": {"method": "r²SCAN+rVV10", "program": "dft", "energy_above_hull_meV_per_atom": 21, "band_gap_eV": 4.05, "band_gap_with_spin_orbit_eV": 3.68, "magnetic_order": "none"}, "notes_on_the_results": {"notes": ["The remaining notes are on the crystal's structure and ground state.", "The crystal's relaxation moved far from the starting structure."]}, "run_times": {"this_property": ["HSE06 single point with band energies, 2 runs (12 atoms): 7 s (16 k-points, bands at 1 k-point) and 9 s (18 k-points, bands at 4 k-points) on 16 vCPUs (AMD EPYC).", "HSE06+SOC single point with band energies (12 atoms, 16 k-points, bands at 1 k-point): 28 s on 16 vCPUs (Intel Xeon).", "Together these used 12 vCPU-minutes."]}}